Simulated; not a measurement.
{"formula": "Na2S2", "space_group": "P-62m", "property": "lattice thermal conductivity", "of": {"temperature_K": 600}, "method": {"name": "the phonons' Boltzmann equation with three-phonon, four-phonon and isotope scattering, and wave-like tunnelling between branches, on forces from r²SCAN", "program": "The DFT code, phono3py 4.13 and FourPhonon 1.3, with our own scripts for the force constants", "known_error": "In our tests near 300 K, some in PBEsol, crystals that were too anharmonic for this method or had imaginary modes came out at 0.3 to 4 times the measured value."}, "notes": ["An element's sites are numbered in the order in which the structure lists them.", "Wavevectors q are in the reciprocal axes of the conventional cell.", "The remaining notes are on the crystal's structure and ground state.", "The gap in r²SCAN is typically 20 to 30% too narrow, by our tests."], "caution": "Some of these results are doubtful; see the notes after them.", "structure": {"cell": {"a": 7.587, "c": 5.364}, "sites": [["Na", "3f", 0.3102, 0, 0], ["Na", "3g", 0.644, 0, 0.5], ["S", "2e", 0, 0, 0.3016], ["S", "4h", "1/3", "2/3", 0.1999]], "relaxed_in": "r²SCAN", "starting_structure": "a calculated one from the Materials Project"}, "values": {"conductivity_W_per_m_K": null}, "ground_state": {"method": "r²SCAN", "program": "dft", "energy_above_hull_meV_per_atom": 0, "magnetic_order": "none"}, "notes_on_the_results": {"notes": ["The conductivity isn't settled, since in displacements as large as thermal motion's at 600 K the cubic forces are 41.1% of the harmonic ones, and we trust force constants of the lattice at rest only up to 30%. The fitted force constants give no imaginary phonon.", "Its phonons' widths are on average 15.7% of their frequencies, counting none as over 100%, where we trust this perturbation theory only up to 8%. Without four-phonon scattering, whose calculated rates are unsure once they are so high, the mean width would be 8.7%. The solution itself came to 0.98 W/(m K), as a mean over directions. That and the figures below may be far off, and count as no values. In our tests, crystals that were too anharmonic mostly came out at 0.4 to 0.9 times their measured conductivities, but CuI at 4 times. The force constants were fitted to the forces in 90 randomly displaced supercells, with Born charges found by perturbation theory with r²SCAN.", "By direction, the solution came to 0.96 W/(m K) in the plane of a and b, and 1.01 along c.", "The heat capacity is 1.82 MJ/(m³ K). In displacements as large as classical thermal motion's, the cubic forces are 41% of the harmonic ones. The strongest bonds set that figure, which says little of a loosely held atom. Over all the modes, most of which carry little heat, the phonons' widths are on average 15.7% of their frequencies, and would be 8.7% without four-phonon scattering. Four-phonon collisions make 28% of the scattering of those that carry the heat.", "Half of the heat is carried by phonons below 60 cm⁻¹, and nine tenths below 143, in a spectrum that reaches 481 and whose widest gap runs from 272 to 450. Half is carried by free paths of over 3.6 nm, in modes that hold 1.4% of the heat capacity. Half is carried by phonons that are faster than 2.8 km/s, and half by those that live longer than 1.2 ps. These medians follow whichever modes still carry the heat, so more scattering can raise them.", "By frequency, in steps of 20 cm⁻¹ from zero, the shares of the heat are 8, 26, 16, 16, 12, 7, 5, 4 and 2%, with 4% above 180. By branch, counted from the lowest at each wavevector, the first 6 carry 12, 30, 24, 3, 5 and 3%, and the other 30 together 23%.", "These are the 8 modes with the largest shares of the heat on this mesh of 891 wavevectors, each with its number of equivalent wavevectors, its frequency, speed and lifetime, and their joint share: branch 3 at q = (1/9, 0, 0), ×6, 29 cm⁻¹, 5.1 km/s, 9.6 ps, 7.0%; branch 2 at q = (1/9, 0, 0), ×6, 16 cm⁻¹, 2.9 km/s, 28 ps, 6.5%; branch 2 at q = (1/9, 0, 1/11), ×12, 28 cm⁻¹, 3.5 km/s, 7.5 ps, 4.5%; branch 3 at q = (0, 0, 1/11), ×2, 33 cm⁻¹, 5.8 km/s, 7.0 ps, 2.5%; branch 3 at q = (1/9, 0, 1/11), ×12, 39 cm⁻¹, 4.9 km/s, 2.0 ps, 2.4%; branch 3 at q = (1/9, 1/9, 0), ×6, 50 cm⁻¹, 5.0 km/s, 2.9 ps, 1.6%; branch 2 at q = (1/9, 1/9, 1/11), ×12, 36 cm⁻¹, 3.8 km/s, 2.7 ps, 1.6%; branch 2 at q = (1/9, 1/9, 0), ×6, 27 cm⁻¹, 2.7 km/s, 9.1 ps, 1.4%. The modes nearest Γ also stand for the longer waves that the mesh misses, so their shares, and those of the lowest frequencies, depend on the mesh. The four-phonon rates are sampled at random, so the lifetime and share of a mode that is scattered mostly that way can be far off.", "It would be 40% higher without four-phonon scattering, the same with one isotope of each element, and the same by relaxation times, which treat every collision as resisting the flow. Tunnelling between modes gives 34% of it, or 0.33 W/(m K), which is left out of the shares of the heat above. Our own correction for the longest sound waves, which phono3py's mesh samples poorly, gives 7% of the conductivity. In grains of 100 nm, whose walls scatter every phonon, it is 0.90 W/(m K), or 92% as much. That includes 0.33 W/(m K) of tunnelling, which was calculated again with the walls' scattering added to the modes' widths. Of the heat in those grains, tunnelling aside, half is carried below 66 cm⁻¹ and nine tenths below 148, and the lowest three branches carry 61%. With tunnelling, the conductivity within such a grain is 0.87 W/(m K) along a, 0.87 along b and 0.97 along c. Tunnelling isn't calculated again for the mean values without four-phonon scattering and with one isotope of each element, but is held at 0.33 W/(m K).", "By the fitted force constants, the lowest optical mode at Γ is 76 cm⁻¹, moving the atoms mostly along c, with 100% of its kinetic energy on S (100% on S2); and the lowest mode of the waves that double the cell, at M, is 52 cm⁻¹, moving the atoms mostly along c, with 73% of its kinetic energy on S (70% on S2) and 27% on Na (15% on Na2 and 12% on Na1). A mode can be low because its atoms are heavy, so these shares needn't show which atom is held most loosely.", "At 600 K its phonons are strongly damped. Heat then also shifts their frequencies, which is left out, and can change the value by a third or more.", "A separate calculation of its harmonic spectrum, by frozen waves, found no imaginary mode at its own wavevectors."]}, "run_times": {"this_property": ["Drawing of randomly displaced supercells: 1 s on 4 vCPUs (AMD EPYC).", "r²SCAN single point, 88 runs: from 6 s (36 atoms, 12 k-points) to 19 s (60 atoms, 12 k-points) on 16 vCPUs (AMD EPYC), summing to 14 min.", "r²SCAN single point, 6 runs (36 atoms): from 15 s (2×2×2 k-mesh) to 20 s (9 k-points) on 4 vCPUs (AMD EPYC), summing to 1.9 min.", "r²SCAN DFPT permittivity and Born charges with their ground state (12 atoms, 80 k-points, 175-point k-mesh for the density and further k-points of its own for the field's response): 24 s on 16 vCPUs (AMD EPYC).", "phono3py and FourPhonon, phonon Boltzmann transport with three-phonon scattering and randomly sampled four-phonon processes, after a fit of force constants to given forces (12 atoms, 891 three-phonon q-points): 2.9 min on 16 vCPUs (Intel Xeon).", "Together these used 4.7 vCPU-hours."]}}